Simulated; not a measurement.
{"formula": "Cs2Sr(N3)4", "space_group": "Cmcm", "property": "spin–orbit splittings at the band edges", "method": {"name": "r²SCAN with spin–orbit coupling", "program": "dft", "known_error": "In our tests on 11 semiconductors with no atom heavier than tellurium, r²SCAN's split-off energies were typically 5% under the measured ones (in Carrier and Wei, arXiv:cond-mat/0403409), while its gaps are usually too narrow, and its spin splittings have had only one test against measurement (Sakano et al., arXiv:1205.3005)."}, "notes": ["The bands, and so the gap, were made self-consistent with spin–orbit coupling, with no atom moved.", "The crystal has an inversion, which with time reversal keeps every level twofold, so no band's spins are split.", "Coordinates of k are in the reciprocal axes of the conventional cell.", "The remaining notes are on the crystal's structure and ground state.", "r²SCAN makes azides too stable beside N₂. So an azide can seem stable though the real one would release energy by giving off N₂.", "The gap in r²SCAN is typically 20 to 30% too narrow, by our tests."], "values": {"r²SCAN_gap_without_the_coupling_eV": 4.37, "r²SCAN_gap_with_the_coupling_eV": 4.37, "valence_top_at": "zone-boundary point k = (0, 1, 0)", "conduction_bottom_at": "near k = (0.58, 0, 0)", "valence_spin_splitting_meV": 0, "valence_spin_splitting_coefficient_α_eV_Å": 0, "conduction_spin_splitting_meV": 0, "conduction_spin_splitting_coefficient_α_eV_Å": 0}, "structure": {"cell": {"a": 12.711, "b": 14.549, "c": 11.787}, "sites": [["Cs", "8f", 0, 0.1183, 0.0823], ["Cs", "8g", 0.2446, 0.3802, 0.25], ["Sr", "8f", 0, 0.3654, 0.5788], ["N", "4c", 0, 0.3344, 0.25], ["N", "4c", 0, 0.7697, 0.25], ["N", "4c", 0, 0.8506, 0.25], ["N", "4c", 0, 0.9315, 0.25], ["N", "8d", 0.25, 0.25, 0], ["N", "8e", 0.194, 0, 0], ["N", "8e", 0.2858, 0, 0], ["N", "8e", 0.3787, 0, 0], ["N", "8f", 0, 0.3345, 0.1503], ["N", "8g", 0.1344, 0.591, 0.25], ["N", "8g", 0.1956, 0.1547, 0.25], ["N", "8g", 0.22, 0.6233, 0.25], ["N", "16h", 0.1649, 0.2583, 0.5372]], "relaxed_in": "r²SCAN", "starting_structure": "a calculated one from the Materials Project"}, "ground_state": {"method": "r²SCAN", "program": "dft", "energy_above_hull_meV_per_atom": 30, "magnetic_order": "none"}, "notes_on_the_results": {"notes": ["Without the coupling, neither edge is a threefold level that lies clear of the other bands, so no split-off energy is given."]}, "run_times": {"this_property": ["r²SCAN+SOC single point with band energies (60 atoms, 8 k-points, with a search for the band edges over many further k-points): 79 s on 16 vCPUs (AMD EPYC)."]}}